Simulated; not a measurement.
{"material": "amorphous SiO₂/largely crystalline HfO₂ with an oxide layer of Ta", "family": "dipole layers between amorphous silica and largely crystalline hafnia", "design": {"dopant": "Ta", "codopant": null, "share": 50}, "added_cations_1e14_per_cm2": {"Ta": 7.26}, "method": "Learned potentials made this structure. NEP89 quenched the two films, and PET-MAD relaxed them, and then, with every mass set to 25 u, melted the middle of the stack at 5000 K, held it at 3200 K for 4.5 ps, cooled it to 1400 K in 9 ps and then to 100 K, and relaxed it. r²SCAN at 500 eV (PAW, Γ point, dipole correction) then relaxed it for up to 12 steps, towards 0.12 eV/Å. Atoms tagged 0 stayed where the potentials put them, and those tagged 2 moved as one body. The undoped stacks' and crystalline oxides' values were calculated beforehand in the DFT code, with the same PAW files. A threshold shift is the vacuum step of a blank, which is the same stack with a layer of HfO₂, less this stack's.", "check_against_measurements": "This method missed its check: for six elements, differences between mean shifts were 0.32 V off, where 0.25 was allowed and predicting no change gives 0.44. That supports a large change's direction, and not its size. The other quantities are unchecked.", "limits": "There is no silicon channel, gate metal or fixed charge, and the layer was put at the interface by hand. The potentials have no explicit long-range electrostatics. PET-MAD's energies favour large dipoles more than r²SCAN's do, so it probably exaggerates differences between layers. The slab's free faces can set its gap. The melt's height is fixed by an assumed volume for each oxide, which the added thickness mostly repeats.", "note": "This is one small glass. Its step scatters from glass to glass by 0.6 to 1.2 V, depending on the layer, so only the mean of many is a prediction. A state's shares are as the DFT code divides it among the atoms, and another division would give other shares.", "zero_of_the_shifts": "The blank only adds HfO₂ to HfO₂, which should shift nothing, yet its vacuum step lies 0.26 ± 0.05 V from that of the stack with no layer, for an unknown cause. So the zero of these shifts is unsure by about that much, and those from the blank were mostly more negative than the measured ones. This layer's mean shift is negative from the blank and positive from the stack with no layer, so the calculation doesn't show which way it moves a threshold.", "threshold_shift_of_all_cells_V": {"mean": -0.119, "standard_error": 0.067, "cells": 127, "mean_from_the_stack_with_no_layer": 0.142}, "r2SCAN": {"vacuum_step_hafnia_less_silica_eV": -1.41, "slab_gap_eV": 3.771, "highest_filled_state_shares": {"Si": 0.0, "O": 0.94, "Hf": 0.05, "Ta": 0.01}, "lowest_empty_state_shares": {"Si": 0.0, "O": 0.33, "Hf": 0.08, "Ta": 0.6}, "threshold_shift_V": -0.612, "largest_force_left_eV_per_angstrom": 0.662, "dopants": {"Ta": {"effective_coordination_number": 5.24, "oxygen_bond_angstrom": 1.957, "share_of_its_oxygens_on_Si": 0.13, "share_of_its_oxygens_on_Hf": 0.61}}, "Si_O_Si_bridges": 46, "oxygens_on_one_Si": 4, "O_O_bonds": 0}, "structure_from_the_learned_potentials": {"cell_angstrom": [10.5, 10.5, 30.0], "elements": "Si O O Si O O Si O O O O O O O O O O O Si Si O Si O O O O Si Si O O Si O O Si Si O Si O Si Si O O O O Si Si O O O O O O O Si Si O O O Si Si Si O O Si O O O Si O O O Si O Hf Hf O Hf O O O Hf O O Hf O O O O O O Hf Hf Hf O O O O Hf O Hf Hf O O Hf Hf O O Hf O Hf Hf O Hf O Hf O Hf O O O O O Hf O O Hf O O O Hf O O O O O O O O O O O Hf O Hf O O Ta O Ta O O O Ta O Ta O O O Ta Ta O O O O O Ta O Ta O O O O", "tags": "1101100101110010011011110110010001000101000001111001001000110110100010101112221221122122211212112222111212211222211211112211221211212112212211121111111111111111111111111111", "positions_angstrom": [[2.831, 9.633, 11.154], [3.494, 6.849, 9.774], [6.627, 9.704, 5.52], [9.527, 2.326, 12.097], [7.719, 6.1, 12.403], [6.718, 4.893, 7.714], [4.509, 2.993, 8.428], [5.901, 2.898, 9.255], [7.6, 8.615, 7.812], [0.484, 1.93, 12.768], [5.218, 6.244, 11.614], [4.434, 9.151, 15.035], [5.556, 5.339, 5.377], [1.045, 4.351, 6.038], [3.984, 9.907, 10.036], [8.348, 3.036, 8.378], [1.243, 9.675, 5.651], [7.26, 4.888, 10.239], [0.965, 5.976, 11.244], [0.204, 8.68, 6.428], [3.468, 8.353, 11.928], [6.931, 0.531, 11.821], [2.63, 0.292, 12.258], [0.571, 7.122, 10.165], [4.457, 6.346, 7.497], [8.411, 1.162, 12.149], [3.724, 6.849, 11.374], [7.862, 9.688, 6.597], [9.864, 2.401, 6.341], [0.958, 4.614, 10.427], [4.021, 10.445, 8.537], [7.293, 3.114, 5.929], [2.915, 6.08, 5.404], [0.753, 3.108, 9.953], [3.371, 5.82, 8.56], [4.822, 3.277, 6.848], [7.117, 3.914, 8.958], [6.988, 10.202, 10.352], [1.555, 5.878, 6.294], [6.783, 6.21, 11.085], [3.652, 4.265, 8.977], [3.831, 10.454, 5.417], [1.917, 5.953, 7.875], [3.85, 1.557, 8.626], [6.113, 4.17, 6.376], [2.009, 1.796, 12.144], [7.022, 7.539, 10.186], [10.355, 5.953, 12.4], [5.814, 1.69, 12.146], [1.891, 1.73, 6.27], [5.171, 9.845, 7.555], [1.863, 2.119, 10.563], [8.015, 0.734, 7.086], [0.844, 2.901, 6.774], [9.01, 5.3, 12.998], [9.223, 9.119, 5.919], [2.683, 10.059, 7.702], [0.941, 3.118, 8.388], [0.261, 8.62, 9.63], [7.667, 8.888, 9.538], [2.395, 0.167, 6.215], [2.436, 6.05, 11.958], [4.994, 4.083, 14.523], [8.362, 2.306, 6.907], [1.387, 9.491, 10.413], [4.749, 7.971, 5.498], [0.517, 7.113, 6.036], [4.431, 6.442, 5.883], [9.226, 8.993, 10.004], [0.293, 8.938, 8.035], [9.82, 2.613, 10.524], [5.069, 9.499, 5.956], [6.588, 5.71, 15.879], [6.057, 2.123, 20.496], [6.836, 9.26, 20.481], [3.736, 9.049, 22.803], [4.853, 7.3, 23.092], [6.218, 0.298, 24.564], [7.594, 7.002, 20.5], [3.734, 5.554, 22.804], [4.851, 0.299, 23.09], [6.62, 9.915, 13.001], [4.99, 0.353, 20.941], [7.516, 9.043, 24.193], [3.736, 2.052, 22.802], [2.954, 4.293, 16.616], [8.986, 5.546, 22.804], [6.262, 2.043, 22.606], [8.66, 0.293, 24.615], [8.28, 9.112, 19.236], [6.368, 5.362, 20.489], [2.268, 9.048, 24.197], [9.149, 7.333, 19.293], [3.412, 3.801, 24.616], [3.085, 1.87, 18.85], [3.921, 0.12, 17.132], [8.66, 3.792, 24.614], [4.85, 3.802, 23.09], [8.665, 7.295, 24.621], [7.513, 2.043, 24.19], [4.06, 7.188, 19.205], [5.038, 6.962, 20.938], [10.255, 3.518, 21.003], [2.265, 2.05, 24.192], [1.402, 5.524, 17.312], [0.969, 3.8, 24.566], [8.987, 9.043, 22.803], [1.188, 9.055, 20.474], [2.928, 8.93, 18.531], [10.104, 7.295, 23.095], [10.1, 3.795, 23.091], [1.016, 9.038, 22.613], [7.516, 5.544, 24.193], [7.582, 0.71, 20.741], [4.964, 5.021, 16.652], [3.417, 7.302, 24.623], [1.569, 2.127, 20.471], [5.305, 8.992, 19.197], [10.392, 0.458, 20.935], [2.482, 0.128, 20.452], [6.264, 9.041, 22.609], [6.224, 7.295, 24.566], [3.13, 2.195, 16.737], [8.371, 2.423, 15.926], [6.219, 3.798, 24.564], [2.265, 5.55, 24.196], [2.439, 7.462, 20.619], [1.012, 2.043, 22.608], [2.697, 5.709, 18.844], [9.072, 2.045, 20.22], [6.263, 5.545, 22.608], [2.313, 3.875, 20.727], [1.013, 5.544, 22.61], [7.54, 3.547, 20.36], [0.216, 2.157, 18.903], [3.411, 0.301, 24.614], [8.985, 2.042, 22.8], [5.465, 5.588, 18.665], [0.974, 7.294, 24.571], [0.97, 0.3, 24.565], [5.055, 3.807, 20.989], [1.421, 5.629, 20.529], [5.707, 1.223, 18.697], [10.101, 0.294, 23.091], [8.963, 3.698, 12.774], [7.064, 8.205, 15.044], [6.17, 9.842, 14.844], [4.204, 7.126, 16.959], [8.107, 6.782, 15.745], [8.26, 2.043, 18.295], [6.898, 10.346, 16.599], [1.622, 7.4, 16.607], [10.0, 2.37, 17.042], [9.051, 5.648, 14.579], [3.242, 8.775, 16.514], [3.626, 1.648, 14.929], [0.178, 5.804, 18.958], [0.249, 8.711, 18.653], [4.761, 2.484, 13.705], [4.026, 0.116, 19.123], [9.865, 0.312, 16.829], [1.733, 9.73, 15.826], [6.127, 1.366, 14.869], [9.566, 8.2, 15.698], [8.506, 6.603, 17.55], [0.169, 9.184, 16.753], [5.405, 3.036, 16.964], [6.865, 1.72, 16.859], [3.142, 2.802, 12.696], [10.438, 4.191, 16.836], [1.244, 1.986, 16.396], [10.377, 7.401, 20.99]]}, "structure_after_r2SCAN": {"cell_angstrom": [10.5, 10.5, 30.0], "elements": "Si O O Si O O Si O O O O O O O O O O O Si Si O Si O O O O Si Si O O Si O O Si Si O Si O Si Si O O O O Si Si O O O O O O O Si Si O O O Si Si Si O O Si O O O Si O O O Si O Hf Hf O Hf O O O Hf O O Hf O O O O O O Hf Hf Hf O O O O Hf O Hf Hf O O Hf Hf O O Hf O Hf Hf O Hf O Hf O Hf O O O O O Hf O O Hf O O O Hf O O O O O O O O O O O Hf O Hf O O Ta O Ta O O O Ta O Ta O O O Ta Ta O O O O O Ta O Ta O O O O", "tags": "1101100101110010011011110110010001000101000001111001001000110110100010101112221221122122211212112222111212211222211211112211221211212112212211121111111111111111111111111111", "positions_angstrom": [[2.835, 9.541, 11.128], [3.52, 6.843, 9.766], [6.627, 9.704, 5.52], [9.62, 2.052, 11.991], [7.741, 5.927, 12.394], [6.718, 4.893, 7.714], [4.509, 2.993, 8.428], [5.898, 2.899, 9.253], [7.6, 8.615, 7.812], [0.572, 1.828, 12.751], [5.214, 6.174, 11.626], [4.53, 8.461, 15.03], [5.556, 5.339, 5.377], [1.045, 4.351, 6.038], [3.982, 9.848, 10.016], [8.348, 3.036, 8.378], [1.243, 9.675, 5.651], [7.27, 4.846, 10.242], [0.924, 5.854, 11.222], [0.204, 8.68, 6.428], [3.42, 8.249, 11.923], [7.047, 0.218, 11.868], [2.672, 0.212, 12.217], [0.595, 7.026, 10.152], [4.457, 6.346, 7.497], [8.524, 0.882, 12.161], [3.712, 6.756, 11.363], [7.862, 9.688, 6.597], [9.864, 2.401, 6.341], [0.711, 4.484, 10.448], [4.021, 10.445, 8.537], [7.293, 3.114, 5.929], [2.915, 6.08, 5.404], [0.799, 2.981, 9.953], [3.371, 5.82, 8.56], [4.822, 3.277, 6.848], [7.117, 3.914, 8.958], [7.023, 10.075, 10.331], [1.555, 5.878, 6.294], [6.78, 6.14, 11.102], [3.652, 4.265, 8.977], [3.831, 10.454, 5.417], [1.917, 5.953, 7.875], [3.85, 1.557, 8.626], [6.113, 4.17, 6.376], [2.122, 1.74, 12.178], [7.02, 7.444, 10.176], [10.354, 5.841, 12.42], [5.916, 1.345, 12.241], [1.891, 1.73, 6.27], [5.171, 9.845, 7.555], [2.043, 2.239, 10.639], [8.015, 0.734, 7.086], [0.844, 2.901, 6.774], [9.026, 5.032, 12.844], [9.223, 9.119, 5.919], [2.683, 10.059, 7.702], [0.941, 3.118, 8.388], [0.273, 8.53, 9.616], [7.685, 8.78, 9.521], [2.395, 0.167, 6.215], [2.437, 5.868, 11.862], [5.32, 3.578, 14.689], [8.362, 2.306, 6.907], [1.385, 9.411, 10.404], [4.749, 7.971, 5.498], [0.517, 7.113, 6.036], [4.431, 6.442, 5.883], [9.237, 8.844, 10.004], [0.293, 8.938, 8.035], [9.991, 2.184, 10.424], [5.069, 9.499, 5.956], [6.931, 5.22, 16.328], [6.177, 1.239, 20.536], [6.89, 8.442, 20.551], [3.889, 8.147, 22.855], [5.006, 6.399, 23.144], [6.371, -0.604, 24.616], [7.904, 5.786, 20.408], [3.887, 4.652, 22.856], [5.004, -0.602, 23.142], [6.748, 9.499, 12.934], [5.146, -0.558, 20.976], [7.67, 8.141, 24.245], [3.889, 1.15, 22.854], [3.158, 3.497, 16.712], [9.139, 4.645, 22.856], [6.415, 1.142, 22.658], [8.814, -0.608, 24.667], [8.372, 8.168, 19.405], [6.494, 4.447, 20.532], [2.421, 8.146, 24.249], [9.388, 6.463, 19.325], [3.565, 2.9, 24.668], [3.275, 1.078, 18.934], [4.016, -0.653, 17.14], [8.814, 2.89, 24.666], [5.004, 2.901, 23.142], [8.819, 6.394, 24.673], [7.666, 1.141, 24.242], [4.214, 6.38, 19.258], [5.283, 6.184, 20.978], [10.388, 2.564, 21.059], [2.418, 1.148, 24.244], [1.552, 4.665, 17.353], [1.122, 2.898, 24.618], [9.14, 8.141, 22.855], [1.302, 8.247, 20.511], [3.087, 8.107, 18.516], [10.258, 6.393, 23.147], [10.254, 2.893, 23.143], [1.169, 8.137, 22.665], [7.669, 4.642, 24.245], [7.706, -0.175, 20.783], [5.206, 4.328, 16.716], [3.57, 6.4, 24.675], [1.723, 1.292, 20.533], [5.441, 8.159, 19.178], [10.535, -0.466, 20.993], [2.639, -0.724, 20.46], [6.417, 8.14, 22.661], [6.377, 6.394, 24.618], [3.31, 1.438, 16.839], [8.597, 1.556, 15.954], [6.372, 2.896, 24.616], [2.418, 4.649, 24.248], [2.631, 6.66, 20.666], [1.165, 1.142, 22.66], [2.829, 4.918, 18.892], [9.213, 1.133, 20.249], [6.416, 4.644, 22.66], [2.431, 3.05, 20.765], [1.167, 4.642, 22.662], [7.66, 2.62, 20.364], [0.389, 1.238, 18.961], [3.564, -0.6, 24.666], [9.138, 1.141, 22.852], [5.552, 4.766, 18.751], [1.127, 6.393, 24.623], [1.123, -0.602, 24.617], [5.173, 2.889, 21.051], [1.592, 4.837, 20.567], [5.847, 0.367, 18.713], [10.254, -0.608, 23.143], [8.999, 3.486, 12.421], [7.129, 7.565, 14.843], [6.237, 9.226, 14.772], [4.311, 6.319, 16.963], [8.303, 6.299, 15.609], [8.445, 1.152, 18.314], [6.983, 9.578, 16.525], [1.686, 6.529, 16.62], [10.21, 1.434, 17.096], [9.027, 5.032, 14.452], [3.359, 7.989, 16.521], [3.776, 1.099, 14.948], [0.318, 4.878, 19.014], [0.419, 7.891, 18.727], [4.898, 2.029, 13.811], [4.151, -0.727, 19.127], [10.054, -0.622, 16.902], [1.809, 8.85, 15.895], [6.237, 0.753, 14.911], [9.742, 7.672, 15.158], [9.277, 6.398, 17.269], [0.199, 8.171, 16.688], [5.689, 2.332, 17.053], [7.047, 0.952, 16.886], [3.296, 2.597, 12.876], [10.644, 3.27, 16.883], [1.467, 1.072, 16.474], [10.565, 6.514, 21.033]]}, "run_times": ["melt and quench of 2 cells with the learned potential PET-MAD, 64 runs (172 atoms): 2,169 to 5,211 s each on 4 vCPUs (AMD EPYC, Intel Xeon).", "r²SCAN relaxation, 128 runs (172 atoms): 123 to 933 s each on 16 vCPUs (AMD EPYC, Intel Xeon).", "HSE06 single point, 4 runs (172 atoms): 501 to 856 s each on 16 vCPUs (AMD EPYC, Intel Xeon)."]}